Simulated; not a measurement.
{"formula": "HfO2", "space_group": "Pca2_1", "property": "point defect", "of": {"defect": "Si on O's site", "site": ["O", "4a", 0.133, 0.43, 0.3602]}, "method": {"name": "r²SCAN supercell at one k-point, searched from several starting structures in PBEsol, corrected for its size, and set against HSE06's band edges, with the energies of the states that are stable or nearly so from a larger supercell of 192 atoms", "program": "VASP 6.6.1, with our DFT code for the band edges and the permittivity, and pydefect 0.10.1 for the correction", "known_error": "This sort of defect wasn't checked systematically, but donors' levels deeper than 0.1 eV were 0.4 eV from measured ones on average, and anion vacancies' 0.6 eV; formation energies were 0.5 eV off for Schottky and Frenkel pairs, nearly all in halides, and a like calculation of neutral oxygen vacancies was 0.8 eV off; those tests had no larger supercell."}, "notes": ["The remaining notes are on the crystal's structure and ground state.", "The gap in r²SCAN is typically 20 to 30% too narrow, by our tests."], "caution": "Some of these results are doubtful; see the notes after them.", "structure": {"cell": {"a": 5.247, "b": 5.031, "c": 5.06}, "sites": [["Hf", "4a", 0.0325, 0.233, 0], ["O", "4a", 0.133, 0.43, 0.3602], ["O", "4a", 0.2321, 0.9611, 0.7499]], "relaxed_in": "r²SCAN", "starting_structure": "a calculated one from the Materials Project"}, "values": {"host_band_gap_eV": 6.08, "stable_charges": [4, 2, 1, 0, -2], "further_charges_may_be_stable": true, "transition_levels": [{"charges": "+4/+2", "above_valence_band_eV": 3.34, "below_conduction_band_eV": 2.74}, {"charges": "+2/+1", "above_valence_band_eV": 3.89, "below_conduction_band_eV": 2.19}, {"charges": "+1/0", "above_valence_band_eV": 3.91, "below_conduction_band_eV": 2.17}, {"charges": "0/-2", "above_valence_band_eV": 4.58, "below_conduction_band_eV": 1.51}], "formation_energy_with_fermi_level_at_valence_band_top_eV": {"+4": -8.5, "+3": -4.83, "+2": -1.82, "+1": 2.07, "0": 5.98, "-1": 10.61, "-2": 15.13}, "formation_energy_with_fermi_level_in_mid_gap_eV": null, "growth_for_these_energies": {"favours_the_defect": "most", "chemical_potentials_from_elements_at_0_K_eV": {"Si": 0.0, "O": -4.82}, "in_equilibrium_with": ["elemental Si", "solid HfSi from the Materials Project"]}, "unpaired_electrons": {"+4": 0, "+2": 0, "+1": 1, "0": 0, "-2": 0}, "capture_of_a_carrier": {"charge_before": 3, "captures": "electron", "zero_phonon_line_eV": 3.07, "relaxation_energy_eV": 1.05, "mean_phonon_energy_meV": 54, "huang_rhys_factor": 19.3, "classical_barrier_to_nonradiative_capture_eV": 0.98, "emission_peak_if_radiative_eV": 2.03, "emission_width_at_300_K_eV": 0.63}}, "ground_state": {"method": "r²SCAN", "program": "our DFT code", "energy_above_hull_meV_per_atom": 20, "magnetic_order": "none"}, "notes_on_the_results": {"notes": ["Charges from +4 to −2 were calculated, in a supercell of 96 atoms whose images lie 10.5 Å apart. There, at one mean-value k-point, away from Γ, VASP relaxed 99 defect structures with PBEsol, and then, with r²SCAN, the best at each charge that the defect held. A relaxation stops, often at its first step in the second functional, once it is predicted to gain under 4 meV more in the first or 8 meV in the second, and that gain is counted. One that runs out of steps may have up to 50 meV left. The size correction (after Kumagai and Oba) uses a static permittivity of 19 to 24 by axis. Each of two sites of O had its own search through the charges. The numbers here are for the site O1, on which the defect costs least in r²SCAN, to within 0.05 eV, at a charge of 0.", "Aligned by the mean electrostatic potential, HSE06's valence-band top lies 0.71 eV below r²SCAN's, and its conduction-band bottom 0.47 eV above r²SCAN's, whose gap is 4.90 eV with the supercell's settings. These values leave out spin–orbit coupling, which narrows the ground state's gap by 0.05 eV. Unless it is said below, a deep level stays put while those edges move, so its depth changes by that edge's shift.", "With r²SCAN, VASP also relaxed the states that are stable or nearly so in a larger supercell, of 192 atoms whose images lie 14.3 Å apart, and corrected them likewise. That changed their energies by +0.32 eV at +4, +0.07 eV at +3, +0.01 eV at +2, 0.00 eV at +1, −0.01 eV at 0, −0.01 eV at −1 and 0.00 eV at −2. The results include those changes, while the structures, the relaxation that follows a capture and any other state's energy are the first cell's. Counting from the valence-band top, the first cell alone gave (+4/+2) at 3.49 eV; (+2/+1) at 3.91 eV; (+1/0) at 3.92 eV; (0/−2) at 4.57 eV. A still larger cell might move (+4/+2) and the formation energy by up to as much again, either way.", "The level (+4/+2) takes more than one electron at once (negative U), and there the charge +3 lies 0.33 eV higher. The level (0/−2) takes more than one electron at once, but there the charge −1 lies 0.05 eV higher, so near that a negative U isn't shown.", "At a charge of −2, it has 4 Hf at 2.38 to 2.74 Å and 5 O at 2.62 to 2.86 Å, where O had 3 Hf at 2.03 to 2.14 Å and 4 O at 2.53 to 2.97 Å, and lies 0.8 Å off the site. At a charge of 0, it has 1 O at 1.82 Å, where O had 3 Hf at 2.03 to 2.14 Å (of which 3 Hf are now 2.47 to 2.55 Å away), and lies 0.8 Å off the site. At a charge of +1, with one unpaired electron and 44% of the atoms' spin on one Hf, it has 2 O at 1.85 to 1.88 Å, where O had 3 Hf at 2.03 to 2.14 Å (of which 3 Hf are now 2.49 to 2.77 Å away), and lies 1.0 Å off the site. At a charge of +2, it has 2 O at 1.74 to 1.80 Å, where O had 3 Hf at 2.03 to 2.14 Å (of which 3 Hf are now 2.48 to 2.85 Å away), and lies 1.1 Å off the site. At a charge of +4, it has 4 O at 1.70 to 1.86 Å, where O had 3 Hf at 2.03 to 2.14 Å (of which 3 Hf are now 2.43 to 3.87 Å away), and lies 1.7 Å off the site.", "At a charge of +3 the defect can capture an electron from the conduction-band bottom, which frees 3.07 eV. The atoms then move, by 3.2 amu^½ Å in mass-weighted distance, and give 1.05 eV to phonons, so the emission peaks at 2.03 eV. Of that relaxation, 0.29 eV is the correction for the cell's size, mostly for the ions' polarisation beyond it. The motion and its forces are only those within the cell. By the forces that set off that motion, the phonons' mean energy is 54 meV, and so the Huang–Rhys factor is 19. That makes the band 0.56 eV wide at half its height in the cold, and 0.63 eV at 300 K. The two states' parabolas cross 0.98 eV up, which is the classical barrier to capture without light. Any error in HSE06's gap passes into these energies. This capture is at the level (+3/+2), 3.01 eV above the valence-band top and 3.07 eV below the conduction-band bottom. That isn't among the levels above, since the state at a charge of +3 misses being stable by 0.33 eV where it comes nearest. In that state, with one unpaired electron and 54% of the atoms' spin on one Si and one Hf, it has 2 O at 1.71 Å, where O had 3 Hf at 2.03 to 2.14 Å (of which 3 Hf are now 2.62 to 3.01 Å away), and lies 1.3 Å off the site. Stiff modes rule the phonons' mean energy, so the Huang–Rhys factor is a lower bound. The electron is taken from its band's edge, though by this method it first traps itself in this crystal, by 0.36 eV, which would lower the zero-phonon line by as much. In our tests in GaN, this method's emission peaks were 0.15 to 0.9 eV too low.", "At a charge of +4 at least one starting structure didn't settle, or rearranged the whole cell, and is left out.", "The levels on the other site are only for information, and are from r²SCAN's energies in the first supercell, counted from HSE06's valence-band top. On O2 it costs 0.25 eV less in mid-gap, and has (+4/+2) at 3.77 eV; (+2/0) at 4.18 eV; (0/−2) at 4.68 eV.", "These numbers aren't settled, and are only for information. In mid-gap the formation energy came out at 3.66 eV.", "O₂ is taken as no richer than at 1000 K and 1 bar, and all else is at 0 K. With the Fermi level less than 2.13 eV above the valence-band top its energy is below zero, so it would form until it had pushed the Fermi level back.", "The size correction reaches 1.6 eV in the first supercell, so the energy at a charge of +4 is less sure. The charge +1 is stable by only 0.01 eV, which is within this method's error, so it may not be stable at all. No charge more positive than +4 was calculated, though it may reach one, so a level may be missing, and the formation energy too high. Only the nearest neighbours are listed, so longer bonds may be left out. An element's sites are numbered in the order in which the structure lists them. HSE06 often makes so wide a gap too narrow, by a few tenths of an eV or, in the widest, by over 2 eV, so levels may lie further from one edge or both than is given, and one just inside the true gap may be missed. The edges' error also passes into the formation energies of charged states, and of those with a shallow or localised carrier.", "The functionals r²SCAN, HSE06 and DD-RSH-CAM agree that this defect can turn positive (a donor level) or negative (an acceptor level), but not on its charges: in r²SCAN it is stable at a charge of +4, +2, +1, 0 and −2; in HSE06 and DD-RSH-CAM at +4, +2, 0 and −2. A level counts here however deep it is, and needn't dope the crystal. Further charges may be stable in each. Of the levels that can be compared, (+4/+2) differs most: r²SCAN, HSE06 and DD-RSH-CAM put it 55%, 56% and 58% of the way up their gaps, and differ by 3% of the gap. These results aren't independent: each hybrid starts from r²SCAN's structures and spins and tries no other charge, and r²SCAN takes HSE06's band edges.", "The remaining notes are on the crystal's structure and ground state.", "The crystal lies 20 meV per atom above another structure of this formula, a measured one (COD 1528988) in space group P2_1/c."]}, "run_times": {"this_property": ["Our DFT code, r²SCAN single point (12 atoms, 96 k-points): 13 s on 4 vCPUs (AMD EPYC).", "Our DFT code, HSE06 single point with band energies (12 atoms, 36 k-points, bands at 10 k-points): 60 s on 16 vCPUs (AMD EPYC).", "Our DFT code, r²SCAN single point with band energies (12 atoms, 128 k-points, bands at 4 k-points): 17 s on 4 vCPUs (AMD EPYC).", "Our DFT code, r²SCAN DFPT Γ-point phonons, permittivity and Born charges with their ground state (12 atoms, 96 k-points, further k-points of its own for the field's response): 32 s on 16 vCPUs (AMD EPYC).", "pydefect, finite-size charge corrections, 94 runs: 2 to 4 s each on 4 vCPUs, summing to 3.4 min.", "Its runs, timed or not, include those on the perfect crystal, and any on an element, but not those behind its hull of competing phases."]}}